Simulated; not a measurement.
{"formula": "PuCl6", "space_group": "R-3", "property": "refractive index and optical absorption", "method": {"name": "r²SCAN+rVV10 by independent particles, moved to HSE06's gap, without excitons, local fields, phonons or spin–orbit coupling", "program": "dft", "known_error": "In our test on PbTe, whose gap spin–orbit coupling nearly closes, this method falsely made it a solar cell of 28% efficiency."}, "notes": ["Spin–orbit coupling, which is left out, splits a partly filled f shell, and may change the gap and this spectrum markedly.", "The onsets share the error of HSE06's gap. We have no test on such magnets, and in our tests on four magnetic dioxides of actinides HSE06 missed the measured gap by 0.3 eV on average.", "Coordinates of k are in the reciprocal axes of the conventional cell.", "The remaining notes are on the crystal's structure and ground state.", "A partly filled 5f shell has several states in r²SCAN, and a calculation can end in one that is up to 0.1 eV per atom above the lowest, with another gap and another ranking of the magnetic orders.", "r²SCAN puts the filled 5f levels of plutonium too high and the empty ones too low, so the real gap may be much wider than r²SCAN's, as it was by 1.5 to 2 eV in our tests of three dioxides.", "With spin–orbit coupling a gap in r²SCAN+rVV10 is usually too narrow, so it needn't be nearer the real one than the gap without.", "r²SCAN+rVV10 can choose the wrong magnetic order, or give one to a crystal that really has none."], "caution": "Some of these results are doubtful; see the notes after them.", "values": {"refractive_index_at_long_wavelengths": 2.26, "electronic_permittivity": 5.12, "refractive_index_at_589_nm": 2.94, "refractive_index_at_589_nm_by_polarisation": {"across c": 2.97, "along c": 2.91}, "birefringence_at_long_wavelengths": 0.013, "birefringence_at_589_nm": 0.059, "abbe_number": null, "onset_of_direct_absorption_at_1_per_μm_eV": 1.79, "onset_above_band_gap_eV": 0.1, "onset_of_direct_absorption_at_10_per_μm_eV": 2.2, "direct_absorption_at_589_nm_per_μm": 8.3, "efficiency_of_an_ideal_solar_cell_0.5_μm_thick_by_direct_absorption_percent": 25.1}, "structure": {"cell": {"a": 6.248, "c": 17.337}, "sites": [["Pu", "3a", 0, 0, 0], ["Cl", "18f", -0.0047, 0.3163, 0.9175]], "relaxed_in": "r²SCAN+rVV10", "starting_structure": "a calculated one, made by putting other elements into a structure from the Materials Project or the Crystallography Open Database and relaxing it with the learned potential PET-OMat"}, "ground_state": {"method": "r²SCAN+rVV10", "program": "dft", "energy_above_hull_meV_per_atom": 157, "magnetic_order": "ferromagnetic", "kind_of_order_is_decided_in_this_method": false}, "notes_on_the_results": {"notes": ["Spin–orbit coupling takes much of r²SCAN+rVV10's gap, so this spectrum, which lacks it, may be far from the real one.", "Every transition is moved up by 1.07 eV, which makes the least direct gap 1.74 eV, as in HSE06. The band gap in HSE06 is 1.69 eV, and without phonons nothing is absorbed between the two.", "The transition across r²SCAN+rVV10's least direct gap, at a point near k = (0.7, −0.35, 0.15), is forbidden or nearly so: its Kane energy 2|p|²/m is under 0.01 eV. No transition at that point up to 3.0 eV higher has a mean Kane energy of 1 eV.", "The polarisations' onsets lie close together: their spread, from where one reaches 1 per μm to where all do, is 0.02 eV.", "Up to 9 eV, the mean ε₂, smoothed by 0.1 eV, has 6 peaks, of which the lowest in energy and the most prominent are 5.7 at 2.3 eV, 4.6 at 3.3 eV, 5.0 at 5.0 eV and 2.6 at 6.7 eV.", "Light of 589 nm lies above the direct gap, so the index there is the real part of a complex one, which we haven't tested and which can change fast with the wavelength. The mean index doesn't rise from 656 nm to 486, where it is 2.71 and 2.23, so it has no Abbe number.", "Sunlight (AM1.5G) offers 22.8 mA/cm² above the band gap of 1.69 eV, of which a film 500 nm thick on a mirror, with no reflection at its front, absorbs 19.6. With only the radiative loss of a perfect absorber with that gap, a film's efficiency would be 25.1%. That is as uncertain as the absorption near the edge.", "The shift exceeds the gap that it corrects, so the strength of the absorption near the edge is uncertain. Where that absorption is strong, the index is uncertain too, even at long wavelengths. In a magnet one shift for all transitions is crude, and those within an ion's own shell, which colour many such crystals, are missing. With Pu, spin–orbit coupling could lower the edge by anything from almost nothing to about 1.2 eV, and no value from this spectrum is corrected for that. If p, d or f levels of Pu form a band edge, spin–orbit coupling mixes them, which can brighten a weak or forbidden transition, though not one that parity forbids. r²SCAN+rVV10 misplaces the f levels of Pu, so the transitions from or to them are unreliable.", "The remaining notes are on the crystal's structure and ground state.", "The ground state's moments on plutonium are the spins alone, without the orbital moments that spin–orbit coupling brings. The real moments on plutonium, and their order, may be quite different, or they may vanish.", "The magnetic order is undecided, since the lowest states are too close to rank with confidence.", "The gap depends on the order: in r²SCAN+rVV10 and on the same k-points, another state, with opposed spins and no net moment, has a gap that is 0.08 eV wider."]}, "run_times": {"this_property": ["HSE06 single point with band energies (7 atoms, 50 k-points, bands at 4 k-points, spin-polarised): 2.5 min on 16 vCPUs (Intel Xeon).", "PBEsol+U single point, 7 runs (7 atoms, 16 k-points, spin-polarised): 6 to 60 s each on 4 vCPUs (Intel Xeon), summing to 4.5 min.", "PBEsol+U search for the lowest filling of the orbitals (7 atoms, 16 k-points, spin-polarised, light settings): 1.8 min on 4 vCPUs (Intel Xeon).", "HSE06 single point (7 atoms, 50 k-points, spin-polarised): 71 s on 16 vCPUs (Intel Xeon).", "r²SCAN+rVV10 single point with independent-particle optics, 2 runs (7 atoms, 6×6×6 k-mesh, spin-polarised): 18 s (1 k-point for the optics, 24 empty bands) and 2.3 min (48 empty bands, k·p interpolation between the k-points) on 16 vCPUs.", "Together these used 2.1 vCPU-hours."]}}